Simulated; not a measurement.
{"formula": "KMnCmWO6", "space_group": "P2_1", "property": "relaxed structure and formation energy", "method": {"name": "r²SCAN+U (U = 1.7 eV on Mn and 3 eV on W)", "program": "dft", "known_error": "On oxides and halides with a U in our tests, it missed measured formation enthalpies by 0.03 eV per atom and volumes by 1% on average."}, "notes": ["DFT took every step of the relaxation. No distortion of lower symmetry was looked for, except any that an order of spins or orbitals brings, so the crystal may be unstable against one.", "The values with spin–orbit coupling rest on a further run, with no atom moved and the spins started along c. All the others leave it out.", "The hull is built from a list of measured and predicted phases of these elements, in the same method. Most of those were relaxed by a learned potential and then loosely by DFT, which in a few left the potential's cell as it was.", "The energies of the metals with a U, and of O₂, F₂ and Cl₂, each have a shift that is fitted to measured formation enthalpies.", "The density takes Cm's mass number as 247.", "A label such as O1 counts that element's sites, in the structure's order.", "Our list of phases has no other structure of this formula, so none was compared.", "Nearly all the compounds of Cm from which the hull is built are copies of like elements' compounds, so a missing competing phase is likelier than usual.", "Curium has no stable isotope, so this crystal is radioactive.", "Its gap is called direct or indirect in the zone of the magnetic cell, which is twice as large as the crystal's primitive cell and folds its bands.", "The formation energy isn't corrected for spin–orbit coupling.", "In our tests on oxides, the gap in r²SCAN with a U missed measured ones by 0.5 eV on average, and was about as often too wide as too narrow.", "r²SCAN+U can choose the wrong magnetic order, or give one to a crystal that really has none."], "structure": {"cell": {"a": 5.575, "b": 5.656, "c": 8.168, "beta": 90.56}, "sites": [["K", "2a", 0.2457, 0, 0.002], ["Mn", "2a", 0.2537, 0.5261, 0.7548], ["Cm", "2a", 0.2547, 0.0688, 0.5007], ["W", "2a", 0.2378, 0.5171, 0.248], ["O", "2a", 0.0356, 0.2057, 0.7559], ["O", "2a", 0.0621, 0.231, 0.2413], ["O", "2a", 0.1641, 0.4887, 0.4954], ["O", "2a", 0.2903, 0.523, 0.0267], ["O", "2a", 0.4463, 0.7807, 0.3097], ["O", "2a", 0.4828, 0.8146, 0.689]], "relaxed_in": "r²SCAN+U (U = 1.7 eV on Mn and 3 eV on W)", "before_relaxation": {"source": "a guess, made by putting other elements into another crystal's structure, with its cell estimated from like compounds, by learned potentials and a fit to DFT's volumes", "space_group": "P2_1", "cell": {"a": 5.578, "b": 5.649, "c": 8.133, "beta": 90.53}, "sites": [["K", "2a", 0.2453, 0, 0.002], ["Mn", "2a", 0.2524, 0.5245, 0.7535], ["Cm", "2a", 0.2551, 0.0692, 0.501], ["W", "2a", 0.2393, 0.5156, 0.2511], ["O", "2a", 0.0363, 0.2065, 0.7543], ["O", "2a", 0.0599, 0.2303, 0.2422], ["O", "2a", 0.1638, 0.487, 0.4953], ["O", "2a", 0.2915, 0.5236, 0.0279], ["O", "2a", 0.4481, 0.7798, 0.3122], ["O", "2a", 0.4836, 0.8126, 0.6866]]}}, "values": {"formation_energy_eV_per_atom": -2.623, "energy_above_hull_meV_per_atom": 0, "band_gap_eV": 2.37, "gap_is_direct": false, "least_direct_gap_eV": 2.61, "density_g_per_cm3": 8.01, "volume_Å3_per_atom": 12.88, "magnetic_order": "antiferromagnetic", "kind_of_order_is_decided_in_this_method": true, "net_moment_μB_per_formula_unit": 0.0, "band_gap_with_spin_orbit_eV": 2.3, "dimensions_of_bonding": 3, "is_polar": true, "nearest_neighbours_Å": {"W–O": 1.83, "Mn–O": 2.11, "Cm–O": 2.38, "K–O": 2.57}, "neighbours": {"K": "10 O at 2.57 to 3.07 Å [2 more O at 3.43 to 3.47 Å]", "Mn": "6 O at 2.11 to 2.24 Å [MnO₆ octahedron, angles 79 to 102°]", "Cm": "8 O at 2.38 to 2.56 Å", "W": "6 O at 1.83 to 2.07 Å [WO₆ octahedron, uneven bonds, angles 82 to 98°]", "O1 and O2": "1 W at 1.86 to 1.89 Å, 1 Mn at 2.11 to 2.18 Å (W–O–Mn 154 to 159°), 1 Cm at 2.54 to 2.55 Å and 2 K (1 at 2.57 to 2.59 and 1 at 3.02 to 3.03 Å)", "O3": "1 W at 2.07 Å, 1 Mn at 2.18 Å and 2 Cm at 2.38 and 2.43 Å", "O4": "1 W at 1.83 Å, 1 Mn at 2.23 Å (W–O–Mn 166°) and 4 K at 2.60 to 3.00 Å", "O5 and O6": "1 W at 1.95 to 2.00 Å, 1 Mn at 2.14 to 2.24 Å, 2 Cm at 2.45 to 2.56 Å and 1 K at 3.01 to 3.07 Å"}, "shortest_distances_of_other_pairs_Å": {"Cm–W": 3.27, "Mn–Cm": 3.32, "K–Mn": 3.36, "K–W": 3.37, "Mn–W": 3.9, "Cm–Cm": 3.93, "K–K": 3.94}, "lowest_mixture_of_other_formulas": [{"formula": "Cm2WO6", "space_group": "C2/c", "share_of_atoms": 0.45, "formation_energy_eV_per_atom": -3.126, "structure_is_by_analogy": true}, {"formula": "K2WO4", "space_group": "C2/m", "share_of_atoms": 0.35, "formation_energy_eV_per_atom": -2.314, "structure_is_from": "the Materials Project"}, {"formula": "MnO", "space_group": "Fm-3m", "share_of_atoms": 0.2, "formation_energy_eV_per_atom": -1.97, "structure_is_from": "the Materials Project"}], "energy_above_that_mixture_meV_per_atom": -13}, "notes_on_the_results": {"notes": ["Through its 6 O, Mn shares a face with 1 Cm, edges with 2 Cm, and corners with 1 Cm and 6 W. Through its 8 O, Cm shares faces with 1 Mn and 1 W, edges with 2 Mn, 2 Cm and 2 W, and corners with 1 Mn, 2 Cm and 1 W. Through its 6 O, W shares a face with 1 Cm, edges with 2 Cm, and corners with 6 Mn and 1 Cm. That count leaves out K.", "The formation energy is relative to bcc K, Mn's fitted energy, antiferromagnetic distorted double hcp Cm, W's fitted energy and O₂'s fitted energy.", "The relaxed crystal is itself among the listed phases, one built by analogy with a form of KNdMnWO₆.", "Occupations of the d shells' natural orbitals, out of 1 for each spin, with U = 1.7 eV on Mn and 3 eV on W: Mn, majority 0.99 × 4, 0.98 and minority 0.09 × 2, 0.03 × 3; W, majority 0.40 × 2, 0.35 × 2, 0.34 and minority 0.39 × 2, 0.34 × 2, 0.32."]}, "run_times": {"relaxation_and_ground_state": ["r²SCAN+U single point, 9 runs (20 atoms, spin-polarised): from 53 s to 2.4 min (both of those: 24 k-points, light settings) on 4 vCPUs (Intel Xeon), summing to 13 min.", "r²SCAN+U single point, 16 runs (spin-polarised): from 19 s (40 atoms, 12 k-points, light settings) to 2.5 min (20 atoms, 168 k-points) on 16 vCPUs, summing to 15 min.", "r²SCAN+U relaxation (20 atoms, 36 k-points, spin-polarised, 8 steps): 98 s on 16 vCPUs (Intel Xeon).", "r²SCAN+U single point with band energies, 4 runs (40 atoms, spin-polarised): from 65 s (12 k-points, bands at 13 k-points) to 4.6 min (84 k-points, bands at 50 k-points) on 16 vCPUs, summing to 12 min.", "r²SCAN+U+SOC single point with band energies (40 atoms, 12 k-points, bands at 13 k-points): 11 min on 16 vCPUs (Intel Xeon).", "Together these used 11 vCPU-hours."]}}